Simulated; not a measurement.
{"formula": "Hf3B4", "space_group": "Immm", "property": "surface energy and work function", "of": {"face": "(1 0 1)", "terminations": ["half a plane of B, with Hf at 0.40 Å and B at 0.79 Å beneath it as cut", "half a plane of B, with Hf at 0.59 Å beneath it as cut"]}, "method": {"name": "r²SCAN on a slab", "program": "dft", "known_error": "In our r²SCAN tests, work functions were 0.2 eV too low on average and up to 0.7 (37 faces of 16 crystals), and five elements' mean surface energies within 21% of measurement; compounds' are untested."}, "notes": ["The surface stress is rough: in our test on one face of a metal, it went from 0.8 to 1.9 N/m with the mesh and the thickness.", "The cut leaves half of one plane on each side, and a face that ends in a whole plane can have very different values.", "The cut breaks 36.4 Hf–B (2.50 to 2.76 Å), 26.8 Hf–Hf (3.06 to 3.18 Å) and 7.7 B–B (1.85 Å) bonds per nm², for the two new faces together.", "The slab's two sides differ, so its energy and stress are their means, and any pair of numbers is in the order of the terminations.", "The slab is bare and stoichiometric. A learned potential (PET-OMat) chose its cut and starting positions, from which r²SCAN relaxed it, with its middle held. A reconstruction may have been missed, and no other thickness was tried.", "The values leave out spin–orbit coupling."], "values": {"mean_surface_energy_J_per_m2": 3.29, "work_function_eV": [4.0, 3.95], "mean_tensile_surface_stress_averaged_over_directions_N_per_m": 3.5, "outer_atoms_move_out_from_slab_middle_A": [{"B": -0.16}, {"B": -0.43}]}, "structure": {"cell": {"a": 3.18, "b": 3.493, "c": 14.617}, "sites": [["Hf", "2a", 0, 0, 0], ["Hf", "4j", 0.5, 0, 0.1834], ["B", "4i", 0, 0, 0.4373], ["B", "4j", 0.5, 0, 0.3721]], "relaxed_in": "r²SCAN", "starting_structure": "a calculated one, made by putting other elements into a structure from the Materials Project or the Crystallography Open Database and relaxing it with the learned potential PET-OMat", "slab": {"atoms": 56, "thickness_A": 12.4, "surface_cell": {"a": 6.99, "b": 7.68, "gamma": 103.1}}}, "ground_state": {"method": "r²SCAN", "program": "dft", "energy_above_hull_meV_per_atom": 9, "magnetic_order": "none"}, "notes_on_the_results": {"notes": ["Another cut of this face gives 3.33 J/m², as the mean of its two sides."]}, "run_times": {"this_property": ["The learned potential PET-OMat, first guess at the structure, which DFT may not use (7 atoms): 10 s on 4 vCPUs (AMD EPYC).", "The learned potential PET-OMat, screening and relaxations of candidate slabs, 3 runs (at most 112 atoms): from 30 s (1 face) to 76 s (13 faces) on 16 vCPUs (Intel Xeon), summing to 2.3 min.", "r²SCAN relaxation in a fixed cell (14 atoms, 132 k-points, cell with vacuum, 5 steps): 67 s on 4 vCPUs (Intel Xeon Platinum 8259CL).", "r²SCAN single point, 2 runs: 36 s (14 atoms, 272 k-points, cell with vacuum) and 55 s (7 atoms, 2,448 k-points) on 4 vCPUs (Intel Xeon 6975P-C).", "r²SCAN relaxation in a fixed cell, 4 runs (cell with vacuum): from 64 s (28 atoms, 55 k-points, 5 steps) to 2.9 min (56 atoms, 30 k-points, 6 steps) on 16 vCPUs (AMD EPYC), summing to 7.3 min.", "r²SCAN single point, 8 runs: from 24 s (7 atoms, 2,688 k-points) to 3.2 min (56 atoms, 64 k-points, cell with vacuum) on 16 vCPUs (AMD EPYC), summing to 9.3 min.", "Together these used 5.3 vCPU-hours.", "These runs were for 5 cuts of its faces together."]}}